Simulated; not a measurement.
{"series": "Binding of C₆H₄O₂²⁻, to give Zn(II) with n × catecholate, at a net charge of +2 − 2n", "what_changes": "the number of ligands, n", "about": "These values are gathered from the members' own records, and the series may have further members that aren't given here. A pair of members is compared in the methods that have both. The methods disagree on it if two put it in opposite orders, each by more than any stated margin, and it's otherwise too close to tell if one is within that margin. Signs are counted likewise. A percentage is null where the mean size is within the margin. Agreement between methods doesn't show that they're right.", "quantities": [{"quantity": "log₁₀ K of binding, with 12 outer waters", "methods_and_checks": ["Single points in def2-TZVPD and SMD water, with any CCSD(T) in a local approximation (DLPNO) and near its basis limit, on B3LYP-D4's structures and vibrations of the lowest forms that a learned potential proposed, at 25 °C. Any CCSD(T) has ωB97M-V's outer waters. All methods share their arrangements, which scatter by about 6 kJ/mol a solute, so small differences between members may be chance. Against 553 binding constants that were measured, or follow from measured constants, ωB97M-V's values with 12 outer waters were 2.5 powers of ten off on average (50% of their mean size), with a mean error of +1.8. The other methods' average misses were: PBE0-D3(BJ) 3.3, r²SCAN-D4 2.9, CCSD(T) 2.5 (on 131). Between like-charged cases that differ only in the ion or the ligand, the 2741 changes were off by 67% of their measured mean size, and 92% of the 1754 of a power of ten or more had the right sign. Within one oxidation state, the 2708 changes were off by 67% of their measured mean size, and 92% of the 1736 of a power of ten or more had the right sign. The check of ωB97M-V, whose marks were 2 powers of ten, 50% and 85%, was missed."], "members": [{"member": "n = 1", "note": "[Zn(H₂O)₆]²⁺ + C₆H₄O₂²⁻ ⇌ [Zn(C₆H₄O₂)(H₂O)₄] + 2 H₂O.", "ωB97M-V": 13.0, "PBE0-D3(BJ)": 12.6, "r²SCAN-D4": 11.6, "CCSD(T)": 13.7}, {"member": "n = 2", "note": "[Zn(C₆H₄O₂)(H₂O)₄] + C₆H₄O₂²⁻ ⇌ [Zn(C₆H₄O₂)₂(H₂O)]²⁻ + 3 H₂O.", "ωB97M-V": 9.9, "PBE0-D3(BJ)": 11.3, "r²SCAN-D4": 8.7}], "agreement": {"margin": 0.5, "all methods": {"on_each_member's_sign": {"agree": 2, "disagree": 0}, "on_each_pair's_order": {"agree": 1, "disagree": 0}}, "PBE0-D3(BJ) against ωB97M-V": {"on_each_member's_sign": {"agree": 2, "disagree": 0}, "on_each_pair's_order": {"agree": 1, "disagree": 0}, "mean_difference": 0.5, "mean_absolute_difference_as_percent_of_the_mean_size": 7.9, "mean_absolute_difference_in_changes_between_members_as_percent_of_their_mean_size": 58.1}, "r²SCAN-D4 against ωB97M-V": {"on_each_member's_sign": {"agree": 2, "disagree": 0}, "on_each_pair's_order": {"agree": 1, "disagree": 0}, "mean_difference": -1.3, "mean_absolute_difference_as_percent_of_the_mean_size": 11.4, "mean_absolute_difference_in_changes_between_members_as_percent_of_their_mean_size": 6.5}}}, {"quantity": "log₁₀ K of binding, with no outer waters", "methods_and_checks": ["Single points in def2-TZVPD and SMD water, with any CCSD(T) in a local approximation (DLPNO) and near its basis limit, on B3LYP-D4's structures and vibrations of the lowest forms that a learned potential proposed, at 25 °C. Each species' form was chosen by ωB97M-V, allowing for outer waters, and so needn't be its lowest without them, or in another method. Against 553 binding constants that were measured, or follow from measured constants, ωB97M-V's values with no outer waters were 9.3 powers of ten off on average (185% of their mean size), with a mean error of +9.3. The other methods' average misses were: PBE0-D3(BJ) 10.0, r²SCAN-D4 10.1, LC-ωPBE-D3(BJ) 10.4, CCSD(T) 9.1 (on 188). Between like-charged cases that differ only in the ion or the ligand, the 2741 changes were off by 121% of their measured mean size, and 93% of the 1754 of a power of ten or more had the right sign. Within one oxidation state, the 2708 changes were off by 120% of their measured mean size, and 93% of the 1736 of a power of ten or more had the right sign. The check of ωB97M-V, whose marks were 2 powers of ten, 50% and 85%, was missed."], "members": [{"member": "n = 1", "note": "[Zn(H₂O)₆]²⁺ + C₆H₄O₂²⁻ ⇌ [Zn(C₆H₄O₂)(H₂O)₄] + 2 H₂O.", "ωB97M-V": 24.1, "PBE0-D3(BJ)": 23.8, "r²SCAN-D4": 23.7, "LC-ωPBE-D3(BJ)": 24.8, "CCSD(T)": 24.8}, {"member": "n = 2", "note": "[Zn(C₆H₄O₂)(H₂O)₄] + C₆H₄O₂²⁻ ⇌ [Zn(C₆H₄O₂)₂]²⁻ + 4 H₂O.", "ωB97M-V": 23.3, "PBE0-D3(BJ)": 24.2, "r²SCAN-D4": 22.1, "LC-ωPBE-D3(BJ)": 26.3}], "agreement": {"margin": 0.5, "all methods": {"on_each_member's_sign": {"agree": 2, "disagree": 0}, "on_each_pair's_order": {"agree": 0, "disagree": 1}}, "PBE0-D3(BJ) against ωB97M-V": {"on_each_member's_sign": {"agree": 2, "disagree": 0}, "on_each_pair's_order": {"agree": 0, "disagree": 0, "too_close_to_tell": 1}, "mean_difference": 0.3, "mean_absolute_difference_as_percent_of_the_mean_size": 2.5, "mean_absolute_difference_in_changes_between_members_as_percent_of_their_mean_size": 150.0}, "r²SCAN-D4 against ωB97M-V": {"on_each_member's_sign": {"agree": 2, "disagree": 0}, "on_each_pair's_order": {"agree": 1, "disagree": 0}, "mean_difference": -0.8, "mean_absolute_difference_as_percent_of_the_mean_size": 3.4, "mean_absolute_difference_in_changes_between_members_as_percent_of_their_mean_size": 100.0}, "LC-ωPBE-D3(BJ) against ωB97M-V": {"on_each_member's_sign": {"agree": 2, "disagree": 0}, "on_each_pair's_order": {"agree": 0, "disagree": 1}, "mean_difference": 1.85, "mean_absolute_difference_as_percent_of_the_mean_size": 7.8, "mean_absolute_difference_in_changes_between_members_as_percent_of_their_mean_size": 287.5}}}, {"quantity": "the product's shortest bond from the centre to that ligand, in Å", "methods_and_checks": ["B3LYP-D4 in C-PCM water, with no outer waters. Each species' form was chosen by ωB97M-V, allowing for outer waters, and so needn't be its lowest without them, or in another method."], "members": [{"member": "n = 1", "note": "In [Zn(C₆H₄O₂)(H₂O)₄].", "B3LYP-D4": 2.013}, {"member": "n = 2", "note": "In [Zn(C₆H₄O₂)₂]²⁻.", "B3LYP-D4": 1.986}]}]}